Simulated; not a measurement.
{"formula": "Cu3Au", "space_group": "Pm-3m", "property": "sound speeds, the Debye temperature, and rough estimates of the thermal conductivity", "method": {"name": "Christoffel's equation for sound, starting from the crystal as relaxed in BLYP", "program": "dft", "run_in": "BLYP", "by_quantity": ["Debye temperature, longitudinal speed of sound, transverse speed of sound: BLYP, from the elastic constants"], "in_general": "The elastic constants, from strained cells in the ground state's own method, give the speeds and the Debye temperature. Cahill's model gives the conductivity of a glass, and Slack's formula a rough one for the crystal, with no scattering calculated and the anharmonicity guessed from Poisson's ratio. In our test on 51 measured crystals, with r²SCAN's elastic constants, Slack's was typically off by a factor of 2.6, either way. The ground state's own program gives the stresses. Our own scripts fit the elastic constants to them, and apply the published formulas."}, "values": {"longitudinal_sound_speed_of_a_polycrystal_in_km/s": 3.69, "shear_sound_speed_of_a_polycrystal_in_km/s": 1.62, "Debye_mean_of_the_sound_speeds_in_km/s": 1.82, "highest_sound_speed_in_any_direction_in_km/s": 3.85, "lowest_sound_speed_in_any_direction_in_km/s": 1.3, "acoustic_impedance_of_a_polycrystal_in_MRayl": 41.2, "Debye_temperature_from_the_elastic_constants_in_K": 222, "least_lattice_thermal_conductivity_at_300_K_by_Cahill's_model_in_W/(m_K)": 0.62, "lattice_thermal_conductivity_at_300_K_by_Slack's_formula_in_W/(m_K)": null}, "structure": {"cell": {"a": 3.864}, "sites": [["Cu", "3c", 0, 0.5, 0.5], ["Au", "1a", 0, 0, 0]], "relaxed_in": "BLYP", "starting_structure": "a measured one from the Crystallography Open Database"}, "notes_on_the_results": {"notes": ["Sound, from the elastic constants by the DFT code's BLYP: in a polycrystal 3.69 km/s lengthwise and 1.62 in shear, from a bulk modulus of 113 GPa, a shear modulus of 29.3 GPa and a density of 11.16 g/cm³. Its acoustic impedance is 41.2 MRayl.", "The three waves' speeds in km/s are 3.52, 1.88 and 1.88 along a. Over all directions they range from 1.30 to 3.85.", "Debye temperature: 222 K, from a mean speed of 1.82 km/s, which is over the single crystal's directions and weights the slowest waves most.", "Cahill's model gives 0.62 W/(m K) at 300 K for the conductivity that its lattice would have as a glass, which is roughly the least that it could have.", "In BLYP it is a metal, whose electrons carry and scatter heat, so Slack's estimate is left out."]}, "run_times": {"this_calculation": ["BLYP relaxation in a fixed cell for the elastic constants, 2 runs (4 atoms, 19×19×19 k-mesh, 1 step): 9 to 12 s each on 16 vCPUs (AMD EPYC)."]}}